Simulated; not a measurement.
{"formula": "Hf2Co2Pd", "space_group": "P4/mbm", "property": "electric field gradients and quadrupole couplings", "method": {"name": "r²SCAN", "program": "our DFT code", "known_error": "In our tests on 74 crystals, none a known magnet or with a U, 83 quadrupole couplings lay typically 10% from the measured ones, but small ones can be far off, and in four salts with nearly degenerate d orbitals Fe's Mössbauer splittings were mostly 1.6 to 3 times too large."}, "notes": ["The gradients are for atoms at rest. Vzz is the tensor's principal value of largest size. A coupling is the size of eQVzz/h, for the isotope's tabulated quadrupole moment Q (Stone, IAEA, INDC(NDS)-0833, 2021).", "Spin–orbit coupling is left out, which can move the gradients at and beside Hf. In our tests it moved some heavy elements' by next to nothing, and Bi's in Bi₂Se₃ by over half.", "The gradient at Pd is what is left of large parts that cancel. In our repeats of gradients over 0.3 × 10²¹ V/m² that passed our other checks, our DFT code's and VASP's sizes differed by over a quarter at 3 of 36 sites of Pd and 12 of 55 of Pt.", "The gradients are those of the magnetic state, whose order, uneven filling of the orbitals or slight distortion can give a site a gradient or an asymmetry that the structure's symmetry forbids. Where it makes a site's atoms differ, the largest is given. An NQR line leaves out the hyperfine field of that order, which would split it.", "The remaining notes are on the crystal's structure and ground state.", "r²SCAN puts the magnetic metals Cr, Fe and Co too low in energy beside many of their compounds, so one that has been made can seem unstable, most of all where that element is among its competing phases.", "r²SCAN can give a metal moments that are too large, or that the real one lacks, and can choose the wrong order."], "caution": "Some of these results are doubtful; see the notes after them.", "structure": {"cell": {"a": 6.956, "c": 3.221}, "sites": [["Hf", "4g", 0.1786, 0.6786, 0], ["Co", "4h", 0.3809, 0.8809, 0.5], ["Pd", "2b", 0, 0, 0.5]], "relaxed_in": "r²SCAN", "starting_structure": "a calculated one from the Alexandria database"}, "values": {"sites": {"Hf": {"Vzz_1e21_V_per_m2": 13.7, "asymmetry": 0.02, "isotope": "177Hf", "quadrupole_coupling_size_MHz": 1116, "highest_NQR_line_MHz": 239}, "Co": {"Vzz_1e21_V_per_m2": 3.71, "asymmetry": 0.52, "Vzz_axis": "along c", "isotope": "59Co", "quadrupole_coupling_size_MHz": 37.6, "highest_NQR_line_MHz": 7.84}, "Pd": {"Vzz_1e21_V_per_m2": 10.1, "asymmetry": 0.0, "isotope": "105Pd", "quadrupole_coupling_size_MHz": 161, "highest_NQR_line_MHz": 48.4}}}, "ground_state": {"method": "r²SCAN", "program": "our DFT code", "energy_above_hull_meV_per_atom": 125, "magnetic_order": "antiferromagnetic", "kind_of_order_is_decided_in_this_method": false}, "notes_on_the_results": {"notes": ["By Löwdin's projections, Co's d orbitals hold 7.87 electrons, and dxy + dx²−y² − (dxz + dyz)/2 − dz² is −0.05, with z along the axis of Vzz. These counts move charge from anions to cations, so they compare only between sites with like neighbours, and to about 0.03 electron. A positive imbalance makes Vzz more positive, but uneven p orbitals, which aren't counted, often outweigh it.", "At Hf and Pd, a coarser mesh of k-points may change the gradient by up to a quarter, or by 0.04 × 10²¹ V/m² where it is small.", "The remaining notes are on the crystal's structure and ground state.", "The magnetic order is undecided, since the lowest states are too close to rank with confidence."]}, "run_times": {"this_property": ["Our DFT code, r²SCAN single point with electric field gradients, 2 runs (10 atoms, spin-polarised): 68 s (1,176 k-points) and 1.8 min (2,448 k-points) on 16 vCPUs (AMD EPYC).", "Our DFT code, r²SCAN single point (10 atoms, 550 k-points, spin-polarised): 2.8 min on 16 vCPUs (Intel Xeon).", "Together these used 91 vCPU-minutes."]}}